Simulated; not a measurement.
{"formula": "V3MoRh2", "space_group": "Cmmm", "property": "magnetocrystalline anisotropy and orbital moments", "method": {"name": "r²SCAN with spin–orbit coupling, in the projected form, by second variation, summed by tetrahedra, without the spins' canting", "program": "dft", "known_error": "On 20 ferromagnetic metals in our tests, given their measured structures and orders, it had the measured easy direction for 16 and the anisotropy constant within a factor of two for 10, but another order can reverse its sign. r²SCAN has no unique form for spins that can tilt. On 60 random magnets with small cells, in the DFT code but with smearing, older PAW data and coarser k-meshes, the spin–orbit part in its multicollinear form, which we trust less, differed from the projected form's by a median of 21%, and had the other sign for 6."}, "notes": ["The anisotropy is for 0 K, and includes the dipolar energy. We haven't tested the orbital moments against measurements.", "An element's sites are numbered as they come in the structure.", "The remaining notes are on the crystal's structure and ground state.", "r²SCAN can give a metal moments that are too large, or that the real one lacks, and can choose the wrong order."], "caution": "Some of these results are doubtful; see the notes after them.", "values": {"anisotropy_constant_MJ_per_m3": 0.0044, "anisotropy_energy_meV_per_magnetic_atom": 0.0008, "easy_axis": "b", "hard_axis": "c", "direction_is_clear_of_the_k_point_error": false, "spin_magnetisation_T": 0.41, "orbital_moments_μB": {"spins along b": {"V1": 0.014, "V2": -0.01, "Mo": -0.002, "Rh2": 0.003, "Rh3": -0.002}, "spins along a": {"V1": -0.018, "V2": 0.002, "Mo": -0.003, "Rh2": 0.0, "Rh3": -0.001}}}, "structure": {"cell": {"a": 4.286, "b": 12.869, "c": 6.072}, "sites": [["V", "4k", 0, 0, 0.2484], ["V", "8n", 0, 0.3316, 0.2437], ["Mo", "4i", 0, 0.1645, 0], ["Rh", "2b", 0.5, 0, 0], ["Rh", "2c", 0.5, 0, 0.5], ["Rh", "4j", 0, 0.1682, 0.5]], "relaxed_in": "r²SCAN", "starting_structure": "a calculated one from the Alexandria database"}, "ground_state": {"method": "r²SCAN", "program": "dft", "energy_above_hull_meV_per_atom": 81, "magnetic_order": "ferromagnetic"}, "notes_on_the_results": {"notes": ["Spin–orbit coupling is added to the collinear state by second variation. In r²SCAN the spin moments within atomic spheres are V1 1.09, V2 0.87, Mo −0.48, Rh1 0.30, Rh2 0.28, Rh3 0.19 μB. The magnetic atoms are taken to be those of V1 and V2.", "The easiest direction comes out as b. Spins along a cost 0.0008 meV per magnetic atom more, and along c, the hardest, 0.0221. The barrier between the first two is K = 0.0044 MJ/m³, to within about 0.0398 from the k-points and how they are summed. K is too near its error, so which direction is easier isn't settled.", "In meV per magnetic atom, the energy along a less that along b is made of −0.0040 from spin–orbit coupling in second variation with smearing, +0.0058 from removing the smearing and −0.0011 from the dipolar fields between the atoms (without a sample's shape). Half the change in each element's spin–orbit energy is V −0.0181, Mo +0.0077, Rh +0.0066. That splits what two elements cause together equally between them, and would add up to the first part if second order were exact. The shares leave out what removing the smearing adds, so they are at best a rough guide to which element causes the anisotropy.", "Orbital moments are means over a site's atoms, projected on orthogonalised (Löwdin) atomic orbitals, in second variation, and positive where parallel to the atom's spin.", "The anisotropy field 2|K|/M would be 0.0271 T and the hardness 0.18, but no field, magnetic hardness or energy product is given as a value, since K's sign isn't settled.", "The elements' parts nearly cancel, so second variation may be far off a self-consistent result.", "The dipolar part is summed over the spin density of the run without spin–orbit coupling. It leaves out each atom's field on itself, taking an atom to be all the points that lie nearest to it.", "In its projected form, r²SCAN sees the spin density only along the direction that is being tested, so a tilt of the spins away from that direction has no exchange field. Symmetry lets the spins cant when they lie along some of these directions. The projected form leaves out the energy of that canting, which can exceed the whole anisotropy, and reverse its sign.", "The finest k-mesh has 2,400 points. The directions' energies are summed on it by tetrahedra, which have no smearing but converge more slowly with the k-mesh. The density, the spin and orbital moments and the elements' shares have a Gaussian smearing of 0.1 eV. The PAW data and the cutoff, of 495 eV, are the defaults of the DFT code."]}, "run_times": {"this_property": ["r²SCAN single point (12 atoms, 300 k-points, spin-polarised): 55 s on 8 vCPUs (Intel Xeon).", "NumPy and SciPy, dipolar sum over the spin density: 9 s on 8 vCPUs (Intel Xeon).", "r²SCAN single point with force-theorem magnetic anisotropy, continued from the converged state (12 atoms, 300 k-points, 2,400-point k-mesh for the non-self-consistent bands, spin-polarised): 8.8 min on 8 vCPUs (Intel Xeon).", "Together these used 79 vCPU-minutes."]}}